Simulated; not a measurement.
{"formula": "CaY2HfN4", "space_group": "P2/m", "property": "Bader charges", "method": {"name": "r²SCAN, with Bader's analysis of the density", "program": "our DFT code", "known_error": "In our tests on over 100 crystals, our DFT code's and VASP's mean charges of an element differed by 0.01 e in the median, and by about 0.3 e at most, in perchlorates, where our DFT code's match a calculation with all the electrons."}, "notes": ["A Bader charge is not an oxidation state: in a salt it's usually smaller, and in an alloy it also counts how the atoms share the space.", "Our own script averages the atoms' charges, and gives any maximum of the density on a bond between two like atoms of a non-metal or metalloid to those atoms.", "Electrons between the atoms, as in an electride, count as an atom's unless the density has a maximum there.", "The values leave out spin–orbit coupling."], "caution": "The crystal's structure or ground state is in some doubt; see the notes after the results.", "values": {"mean_charges_e": {"Ca": 1.42, "Y": 1.95, "Hf": 2.34, "N": -1.92}, "mean_basin_volumes_Å3": {"Ca": 11.0, "Y": 12.8, "Hf": 11.5, "N": 15.5}}, "structure": {"cell": {"a": 5.829, "b": 3.386, "c": 5.889, "beta": 108.99}, "sites": [["Ca", "1a", 0, 0, 0], ["Y", "1e", 0.5, 0.5, 0], ["Y", "1g", 0.5, 0, 0.5], ["Hf", "1f", 0, 0.5, 0.5], ["N", "2m", 0.2366, 0, 0.7317], ["N", "2n", 0.245, 0.5, 0.2717]], "relaxed_in": "r²SCAN", "starting_structure": "a calculated one from the Alexandria database"}, "ground_state": {"method": "r²SCAN", "program": "our DFT code", "energy_above_hull_meV_per_atom": 95, "magnetic_order": "none"}, "notes_on_the_results": {"notes": ["The remaining notes are on the crystal's structure and ground state.", "The ground state's bands, in r²SCAN, touch or overlap only slightly, and that functional can close a real gap."]}, "run_times": {"this_property": ["Our DFT code, r²SCAN single point with Bader charges (8 atoms, 864 k-points): 11 s on 16 vCPUs (AMD EPYC)."]}}